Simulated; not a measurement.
{"formula": "CuMnSe2", "space_group": "P-4m2", "property": "electric field gradients and quadrupole couplings", "method": {"name": "r²SCAN", "program": "dft", "known_error": "In our tests on 74 crystals, none a known magnet or with a U, 83 quadrupole couplings lay typically 10% from the measured ones, but small ones can be far off, and in four salts with nearly degenerate d orbitals Fe's Mössbauer splittings were mostly 1.6 to 3 times too large."}, "notes": ["The gradients are for atoms at rest. Vzz is the tensor's principal value of largest size. A coupling is the size of eQVzz/h, for the isotope's tabulated quadrupole moment Q (Stone, IAEA, INDC(NDS)-0833, 2021).", "The gradients are those of the magnetic state, whose order, uneven filling of the orbitals or slight distortion can give a site a gradient or an asymmetry that the structure's symmetry forbids. Where it makes a site's atoms differ, the largest is given. An NQR line leaves out the hyperfine field of that order, which would split it.", "The remaining notes are on the crystal's structure and ground state.", "Without a U, r²SCAN can turn an insulating sulfide or selenide with moments into a metal, as r²SCAN did GaV₄S₈ in our tests, though most such metals had no gap in HSE06 either.", "r²SCAN can give a metal moments that are too large, or that the real one lacks, and can choose the wrong order."], "caution": "Some of these results are doubtful; see the notes after them.", "structure": {"cell": {"a": 3.99, "c": 5.579}, "sites": [["Cu", "1a", 0, 0, 0], ["Mn", "1c", 0.5, 0.5, 0.5], ["Se", "2g", 0, 0.5, 0.2368]], "relaxed_in": "r²SCAN", "starting_structure": "a calculated one from the Alexandria database"}, "values": {"sites": {"Cu": {"Vzz_1e21_V_per_m2": -0.4, "asymmetry": 0.0, "Vzz_axis": "along c", "isotope": "63Cu", "quadrupole_coupling_size_MHz": 2.13, "highest_NQR_line_MHz": 1.07}, "Mn": {"Vzz_1e21_V_per_m2": -0.09, "asymmetry": 0.0, "isotope": "55Mn", "quadrupole_coupling_size_MHz": 0.692, "highest_NQR_line_MHz": 0.208}, "Se": {"Vzz_1e21_V_per_m2": -2.16, "asymmetry": 0.75}}}, "ground_state": {"method": "r²SCAN", "program": "dft", "energy_above_hull_meV_per_atom": 30, "magnetic_order": "ferromagnetic"}, "notes_on_the_results": {"notes": ["By Löwdin's projections, Cu's d orbitals hold 9.68 electrons, and dxy + dx²−y² − (dxz + dyz)/2 − dz² is −0.03, with z along the axis of Vzz. These counts move charge from anions to cations, so they compare only between sites with like neighbours, and to about 0.03 electron. A positive imbalance makes Vzz more positive, but uneven p orbitals, which aren't counted, often outweigh it.", "At Mn and Se, a coarser mesh of k-points may change the gradient by up to a quarter, or by 0.04 × 10²¹ V/m² where it is small.", "The remaining notes are on the crystal's structure and ground state.", "The Mn ions lie on a symmetry axis and, by a rough count from the net moment, may have their d level partly filled, and no run started from a Jahn–Teller distortion that alternates from ion to ion. So r²SCAN could have missed a gap that needs such a distortion, or an order of the orbitals or charges."]}, "run_times": {"this_property": ["r²SCAN single point with electric field gradients, 2 runs (4 atoms, spin-polarised): 84 s (10,976 k-points) and 90 s (4,500 k-points) on 16 vCPUs.", "r²SCAN single point (4 atoms, 2,304 k-points, spin-polarised): 3.3 min on 4 vCPUs (Intel Xeon).", "Together these used 60 vCPU-minutes."]}}